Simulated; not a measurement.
{"formula": "CaLa6Mg2", "space_group": "C2/m", "property": "magnetic moments under pressure", "method": {"name": "r²SCAN, from cells of slightly less and more volume with the shape and atoms relaxed, at 0 K", "program": "dft", "known_error": "In our tests of r²SCAN on three strongly magnetic metals, the net moment's fall with pressure was within 12% of the measured one in two of them, but three times too small in YFe₂, and in 29 crystals whose d ln m/d ln V was 1 or more, another meta-GGA found no magnetic order in half, and typically differed by a factor of two in the rest."}, "caution": "The crystal's structure or ground state is in some doubt; see the notes after the results.", "values": {"log_moment_slope_with_log_volume": 2.87, "hydrostatic_bulk_modulus_GPa": 26.4}, "structure": {"cell": {"a": 13.523, "b": 3.943, "c": 12.689, "beta": 108.97}, "sites": [["Ca", "2a", 0, 0, 0], ["La", "4i", 0.0191, 0, 0.3392], ["La", "4i", 0.3097, 0, 0.4114], ["La", "4i", 0.3136, 0, 0.1256], ["Mg", "4i", 0.3555, 0, 0.7955]], "relaxed_in": "r²SCAN", "starting_structure": "a calculated one from the Alexandria database"}, "ground_state": {"method": "r²SCAN", "program": "dft", "energy_above_hull_meV_per_atom": 22, "magnetic_order": "ferrimagnetic"}, "notes_on_the_results": {"notes": ["With 2% less and more volume (steps of 0.02 in ln V), and the shape and atoms relaxed, in the same magnetic order, the pressure changes by +0.54 and −0.52 GPa, which is a bulk modulus of 26.4 GPa. Each 1% of volume changes a by 0.33%, b by 0.32% and c by 0.36%, and the angles too.", "The integral of the spin density's size, which is 0.30 μB per atom, changes by −6.00% when squeezed and by +5.48% when stretched, so d ln m/d ln V is 2.87. The net moment changes by −0.020 and +0.017 μB per formula unit.", "The remaining notes are on the crystal's structure and ground state.", "DFT often gives a metal weak moments that the real one lacks, so this one's may not be real."]}, "run_times": {"this_property": ["r²SCAN relaxation in a fixed cell, 7 runs (9 atoms, 320 k-points, spin-polarised): from 86 s (1 step) to 3.2 min (4 steps) on 16 vCPUs (AMD EPYC), summing to 17 min."]}}